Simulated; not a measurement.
{"formula": "PrAlH6", "space_group": "R-3m", "property": "relaxed structure and formation energy", "method": {"name": "r²SCAN", "program": "our DFT code", "known_error": "On compounds of trivalent lanthanides with 4f in the core in our tests, it missed measured volumes by 1.5% and five formation enthalpies by 0.1 eV per atom on average. Its competing phases and elements may have used one too. Put on one zero, their energies agreed within 0.13 meV per atom in nine of ten, but about one magnetic run in fifty ended in another state."}, "notes": ["The hull is built from a list of measured and predicted phases of these elements, in the same method. Most of those were relaxed by a learned potential and then loosely by DFT, which in a few left the potential's cell as it was.", "The formation energy leaves out zero-point energy, which matters with so much hydrogen.", "The formation energy is relative to double hcp Pr, fcc Al and H₂ molecules.", "Our list of phases has no other structure of this formula, so none was compared.", "Pr is calculated as trivalent, with its 4f electrons held in the core, so their moment and levels are left out. Its PAW file is pslibrary's, regenerated with an added f projector that was set by agreement with VASP.", "Holding 4f in the core leaves false steps in formation energy from one lanthanide to the next. The energy above the hull mostly cancels these steps. A frozen 4f shell overstates the lanthanides' contraction. In our r²SCAN tests against measured cells, insulators' volumes were typically 2% too large with Pr or Nd and 1 to 2% too small with Dy to Tm, against 0.5% too large with Y, La or Lu.", "The gap in r²SCAN is usually too narrow, but the 4f levels that are left out, above all Pr's and Tb's, can really lie inside a wide gap, and make the real one narrower still."], "caution": "Some of these results are doubtful; see the notes after them.", "values": {"formation_energy_eV_per_atom": -0.374, "energy_above_hull_meV_per_atom": 0, "band_gap_eV": 2.5, "gap_is_direct": false, "least_direct_gap_eV": 3.25, "density_g_per_cm3": 3.83, "volume_Å3_per_atom": 9.43, "magnetic_order_without_4f_moments": "none", "dimensions_of_bonding": 3, "is_polar": false, "nearest_neighbours_Å": {"Al–H": 1.72, "Pr–H": 2.41}, "neighbours": {"Pr": "12 H (6 at 2.41 and 6 at 2.43 Å) and 2 Al at 3.12 Å (Al–Pr–Al 180°)", "Al": "6 H at 1.72 Å and 2 Pr at 3.12 Å (Pr–Al–Pr 180°) [AlH₆ octahedron, angles 84 to 96°]", "H": "1 Al at 1.72 Å and 2 Pr at 2.41 and 2.43 Å"}, "lowest_mixture_of_other_formulas": [{"formula": "AlH3", "space_group": "R-3c", "share_of_atoms": 0.5, "formation_energy_eV_per_atom": -0.068, "structure_is_from": "the Materials Project"}, {"formula": "PrH3", "space_group": "P6_3cm", "share_of_atoms": 0.5, "formation_energy_eV_per_atom": -0.647, "structure_is_by_analogy": true}], "energy_above_that_mixture_meV_per_atom": -16}, "structure": {"cell": {"a": 6.474, "c": 6.234}, "sites": [["Pr", "3a", 0, 0, 0], ["Al", "3b", 0, 0, 0.5], ["H", "18h", 0.1186, 0.8814, 0.6747]], "relaxed_in": "r²SCAN", "before_relaxation": {"source": "a calculated one from the Materials Project", "space_group": "R-3m", "cell": {"a": 6.466, "c": 6.229}, "sites": [["Pr", "3a", 0, 0, 0], ["Al", "3b", 0, 0, 0.5], ["H", "18h", 0.1184, 0.8816, 0.6752]]}}, "notes_on_the_results": {"notes": ["A learned potential took the relaxation's first steps, and DFT finished it. Its relaxation looked for no distortion of lower symmetry, except any that an order of spins or orbitals brings. A separate calculation of its harmonic phonons, in the same method, gave an imaginary mode. That may mean that the crystal would distort at 0 K. These values are for the structure as given.", "Through its 12 H, Pr shares faces with 2 Al, edges with 6 Pr, and corners with 6 Al. Through its 6 H, Al shares faces with 2 Pr, and corners with 6 Pr.", "The relaxed crystal is itself among the listed phases, one from the Materials Project, and the Materials Project or the COD lists a sample in its space group.", "No moments survive from a start with parallel spins.", "The band gap is indirect, from the zone-boundary point k = (0.5, 0, 0.5) to Γ. The least direct gap lies at a point near k = (0.37, 0.37, 0). Here k is in the reciprocal axes of the conventional cell."]}, "run_times": {"relaxation_and_ground_state": ["Our DFT code, r²SCAN single point, 2 runs (8 atoms): 5 s (128 k-points, spin-polarised) and 5 s (540 k-points) on 4 vCPUs (AMD EPYC).", "Our DFT code, r²SCAN relaxation (8 atoms, 128 k-points, 7 steps): 8 s on 4 vCPUs (AMD EPYC).", "Our DFT code, r²SCAN single point with band energies, 3 runs (8 atoms, 128 k-points): from 5 s (bands at 45 k-points) to 7 s (bands at 95 k-points) on 4 vCPUs (AMD EPYC), summing to 17 s.", "Together these used 2.3 vCPU-minutes."]}}